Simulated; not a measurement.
{"step": "MoO(C2H5)Cl2* + H* → MoOCl2* + C2H6*", "face": "Mo(110)", "about": "Part of a network of reactions for the thermal atomic layer deposition of Mo on itself. The slab was cut from the crystal at rev-vdW-DF2's lattice (a = 3.149 Å), and is 6.7 Å thick, with its lowest 50% of atoms held. In rev-vdW-DF2's tests of this slab with Cl, CO and an adatom, a finer k-mesh than the energies' moved an energy of adsorption by up to 0.03 eV (1.5%), a wider cell (where the site was the same) by 0.02 eV (0.8%), and more held layers by 0.02 eV (0.9%), where the percentages are of those energies' mean size. ", "method": "Plane-wave PAW DFT in our DFT code. rev-vdW-DF2 made the structures and vibrations, from starts that learned potentials proposed, and r²SCAN+rVV10, optB88-vdW and RPBE are single points on those structures. optB88-vdW is close kin to rev-vdW-DF2, so their agreement shows little, and RPBE has no dispersion, so it binds large fragments too weakly. A star marks what is adsorbed. Each fragment is alone in its cell on a clean face, where a film that grows is crowded and rough. Energies are electronic, with no zero-point energy unless they say so. The slab is Mo64, with its lowest 32 atoms held, in a cell of 1.12 nm² by 25 Å, with a dipole correction. Its k-mesh is 2×2 shifted for structures and 3×3 for energies, which are extrapolated from a Gaussian smearing of 0.2 eV. Each energy had a search for lower electronic states. rev-vdW-DF2's also tested for a magnet, and the other methods have spin only where it found one. Wavenumbers are with the slab held still, so by the reduced mass the stretch of a bond to one of its atoms is too low, by up to about half where that atom is much the lighter. Reactants and products are each at their lowest found, and apart, from runs that aren't among those timed here. Atoms count as bonded within 1.22 times the sum of their covalent radii plus 0.1 Å, and hollows of different stacking aren't told apart.", "search": "The learned potential PET-MAD began 36 scans and 80 guesses with the bonds half made, and refined the lowest. Another learned potential climbed from 32 copies of the lowest tops. DFT tried 1 of the lowest paths, and a lower one may exist. Moves between sites and conformers are taken to be faster than the step. One calculator jumped between all these structures, which is the likely cause of any warning on its trajectory's energy.", "known_errors": ["Against 15 barriers of small molecules on Ru, Rh, Ir and NiAl, derived from measurements (three are those of functionals that match molecular beams, one of them RPBE), the mean absolute error was 0.41 eV (46% of the mean size) in rev-vdW-DF2, 0.50 (55%) in r²SCAN+rVV10, 0.35 (39%) in optB88-vdW and 0.16 (18%) in RPBE. On average rev-vdW-DF2 put the 7 from the gas 0.56 eV (77%) too low, the 5 splittings on the surface 0.29 eV (31%) too low and the 3 recombinations 0.28 eV (22%) too high. In rev-vdW-DF2, 29 differences between them of over 0.2 eV (0.87 on average) were 58% off, and 86% had the right sign. So rev-vdW-DF2 missed our pass mark (0.2 eV and 25%, with differences under 50% off and 85% right in sign). RPBE met it. Trends between faces are barely tested. No measured case had a halogen, a precursor or a large ligand, or was on Mo or a silicide.", "In all 26 whole reactions that were checked against tabulated enthalpies (of metal halides, carbonyls and RuO₄), all four methods put the way from the gaseous precursor to the film too far uphill, by a mean 1.6 to 1.9 eV a molecule (47% to 57% of the mean size). Their spread doesn't show this error, and how it's shared among the steps is unknown.", "A random 162 steps were searched again on PET-MAD alone, about three times as hard and from another seed. In rev-vdW-DF2 its top was over 0.1 eV lower (about 14% of a typical barrier) in 24, and that much higher in 11. Only 10 of the lower ones were converged saddles that lead to the products, and those were at most 0.5 eV lower.", "As a test of the program alone, VASP made r²SCAN+rVV10 single points on the same structures for 1099 steps of smaller fragments without spin. Its barriers differed from our DFT code's by a mean 0.004 eV (0.6% of their mean size), and by at most 0.03."], "outcome": "The top is a saddle that was converged on DFT's forces, with a negative curvature along its mode. DFT relaxations from its two sides gave the structures before and after it. Those could stop at 0.05 eV/Å, so either may be a shelf and no true minimum. It's the highest point of a path of several stages, not all of which DFT followed.", "top_above_the_reactants_eV": {"r²SCAN+rVV10": 1.51, "RPBE": 1.34}, "reaction_energy_eV": {"rev-vdW-DF2": 0.48, "r²SCAN+rVV10": 0.67, "optB88-vdW": 0.34, "RPBE": -0.05, "range": "0.72 eV, 187% of their mean size (0.33 eV without RPBE)", "signs": "differ, but only by RPBE's"}, "rates": {"about": "By transition-state theory, at kT/h over the highest in free energy of the top and the two sides, with no tunnelling, diffusion or count of equivalent paths. Where two fragments meet, a constant is per site, and is to be multiplied by both coverages. The adsorbate's atoms vibrate harmonically on a rigid slab, with imaginary modes and those under 50 cm⁻¹ raised to that, which understates the entropy of what is loosely bound.", "°C": [200, 300, 400], "forward": {"rev-vdW-DF2_zero_point_change_to_the_top_eV": -0.01, "rev-vdW-DF2_prefactor_over_the_top_at_300_°C_per_s": "6.1e+12", "log10_rate_constant_per_s": {"rev-vdW-DF2": [-1.9, 0.7, 2.5], "r²SCAN+rVV10": [-3.2, -0.4, 1.6], "optB88-vdW": [-1.9, 0.7, 2.5], "RPBE": [-1.5, 1.0, 2.8], "range": [1.7, 1.4, 1.2], "range_without_RPBE": [1.3, 1.1, 0.9]}}, "backward": {"rev-vdW-DF2_zero_point_change_to_the_top_eV": -0.14, "rev-vdW-DF2_prefactor_over_the_top_at_300_°C_per_s": "4.4e+10", "log10_rate_constant_per_s": {"rev-vdW-DF2": [2.6, 4.0, 5.0], "r²SCAN+rVV10": [3.2, 4.5, 5.4], "optB88-vdW": [1.1, 2.7, 3.9], "RPBE": [-2.7, -0.4, 1.3], "range": [5.9, 4.9, 4.1], "range_without_RPBE": [2.1, 1.8, 1.5]}}}, "in_rev-vdW-DF2": {"apart": {"MoO(C2H5)Cl2*": "Mo to 4 Mo; C to 1 Mo; Cl to 2 Mo; Cl to 3 Mo; O to 3 Mo", "H*": "H to 3 Mo", "MoOCl2*": "Mo to 4 Mo; Cl to 1 Mo (×2); O to 3 Mo", "C2H6*": "no bond to the slab"}, "along_the_path": {"before": {"eV_against_the_top_on_the_structures_mesh": -1.07, "parting_Mo1–C2_Å": 2.15, "forming_C2–H12_Å": 2.97, "bonded": "Mo to 4 Mo; Cl to 2 Mo (×2); O to 3 Mo; H to 3 Mo"}, "top": {"eV_against_the_top_on_the_structures_mesh": 0.0, "parting_Mo1–C2_Å": 2.55, "forming_C2–H12_Å": 1.45, "bonded": "Mo to 4 Mo; C to 1 Mo; Cl to 2 Mo (×2); O to 3 Mo; H to 1 Mo"}, "after": {"eV_against_the_top_on_the_structures_mesh": -0.77, "parting_Mo1–C2_Å": 2.6, "forming_C2–H12_Å": 1.15, "bonded": "Mo to 4 Mo; Cl to 2 Mo (×2); O to 3 Mo"}}, "at_the_top": {"bonds_to_the_slab_Å": {"Mo1–Mo(s)": [2.48, 2.65, 2.84, 2.99], "C2–Mo(s)": [2.44], "Cl9–Mo(s)": [2.6, 2.73], "Cl10–Mo(s)": [2.56, 2.73], "O11–Mo(s)": [2.07, 2.16, 2.21], "H12–Mo(s)": [1.82]}, "own_bonds_Å": {"Mo1–C2": 2.55, "Mo1–H4": 1.9, "C2–H4": 1.17, "C2–C5": 1.54, "Mo1–Cl9": 2.56, "Mo1–Cl10": 2.55, "Mo1–O11": 2.1}, "bader_charge_e": -1.95, "bader_charges_e": {"Mo1": 0.76, "C2": -0.24, "C5": 0.03, "Cl9": -0.59, "Cl10": -0.61, "O11": -1.12}, "work_function_eV": {"clean": 4.84, "with_it": 4.17}, "d_band_centre_of_the_bonded_atoms_when_clean_eV": -0.21, "largest_move_of_a_slab_atom_Å": 0.2, "wavenumbers_cm-1": "953i 65 79 88 92 140 152 159 168 194 207 211 246 262 280 338 340 411 430 457 643 922 932 1001 1148 1250 1354 1422 1434 1544 1680 2269 2919 2979 2992 2999"}}, "run_times": ["a search for a fragment's poses with the learned potential PET-MAD (75 atoms): 792 s on 16 vCPUs (Intel Xeon).", "a search for a step's saddles with the learned potential PET-MAD (76 atoms): 2,630 s on 16 vCPUs (AMD EPYC).", "rev-vdW-DF2 search for a saddle and its ends in our DFT code, with the learned potential PET-MAD choosing the steps (76 atoms): 1,153 s on 16 vCPUs (AMD EPYC).", "rev-vdW-DF2 relaxation of a slab in our DFT code (64 atoms): 29 s on 16 vCPUs (AMD EPYC).", "rev-vdW-DF2 single point on a slab in our DFT code, with a search for lower electronic states, 3 runs (64 to 76 atoms): 20 to 296 s each on 16 vCPUs (AMD EPYC).", "r²SCAN+rVV10 single point on a slab in our DFT code, with a search for lower electronic states, 2 runs (64 to 76 atoms): 166 to 235 s each on 16 vCPUs (AMD EPYC, Intel Xeon).", "optB88-vdW single point on a slab in our DFT code, with a search for lower electronic states, 2 runs (64 to 76 atoms): 41 to 68 s each on 16 vCPUs (AMD EPYC).", "RPBE single point on a slab in our DFT code, with a search for lower electronic states, 2 runs (64 to 76 atoms): 42 to 45 s each on 16 vCPUs (AMD EPYC, Intel Xeon).", "searches for saddles and their ends with a learned potential, and not DFT (76 atoms): 33 s on one shared H100.", "rev-vdW-DF2 force constants of an adsorbate by finite differences in our DFT code, 2 runs (76 atoms): 580 to 830 s each on 16 vCPUs (AMD EPYC)."]}